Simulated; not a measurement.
{"formula": "SrLuCuS3", "space_group": "Cmcm", "property": "Bader charges", "method": {"name": "r²SCAN, with Bader's analysis of the density", "program": "our DFT code", "known_error": "In our tests on over 100 crystals, our DFT code's and VASP's mean charges of an element differed by 0.01 e in the median, and by about 0.3 e at most, in perchlorates, where our DFT code's match a calculation with all the electrons."}, "notes": ["A Bader charge is not an oxidation state: in a salt it's usually smaller, and in an alloy it also counts how the atoms share the space.", "Our own script averages the atoms' charges, and gives any maximum of the density on a bond between two like atoms of a non-metal or metalloid to those atoms.", "The remaining notes are on the crystal's structure and ground state.", "r²SCAN puts Cu's and Ag's filled d levels too high, so such a compound's gap is typically 0.6 to 1.1 eV too narrow, and can close."], "structure": {"cell": {"a": 3.889, "b": 12.977, "c": 10.01}, "sites": [["Sr", "4c", 0, 0.2518, 0.25], ["Lu", "4a", 0, 0, 0], ["Cu", "4c", 0, 0.5283, 0.25], ["S", "4c", 0, 0.9256, 0.25], ["S", "8f", 0, 0.3653, 0.5648]], "relaxed_in": "r²SCAN", "starting_structure": "a measured one from the Crystallography Open Database"}, "values": {"mean_charges_e": {"Sr": 1.56, "Lu": 1.97, "Cu": 0.39, "S": -1.3}, "mean_basin_volumes_Å3": {"Sr": 18.5, "Lu": 13.4, "Cu": 12.9, "S": 27.2}}, "ground_state": {"method": "r²SCAN", "program": "our DFT code", "energy_above_hull_meV_per_atom": 0, "magnetic_order": "none"}, "notes_on_the_results": {"notes": ["The remaining notes are on the crystal's structure and ground state.", "An estimate puts this formula's other structure higher. It rests on a stored DFT result in our DFT code's r²SCAN+rVV10, shifted by a fit to the scale of our DFT code's r²SCAN. Only the shift depends on a structure that a learned potential relaxed."]}, "run_times": {"this_property": ["Our DFT code, r²SCAN single point with Bader charges (12 atoms, 160 k-points): 27 s on 4 vCPUs (AMD EPYC)."]}}